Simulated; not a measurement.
{"formula": "BaAgFeF7", "space_group": "Cc", "property": "effective masses", "method": {"name": "r²SCAN+U without spin–orbit coupling or phonons, as the bare bands' conductivity masses, averaged over each edge's carriers at 300 K", "program": "The DFT code and BoltzTraP2 26.3.1"}, "notes": ["A carrier's mass is the harmonic mean over directions.", "The distance to the next band is the least at one k-point, among the states within 0.1 eV of the edge.", "The moments are held in their order, which a real crystal may have lost at 300 K. Another order, even of nearly the same energy, can halve or double a heavy mass.", "Values are capped at 50 mₑ. A heavier mass is only rough, and the interpolation's noise can make it far too light.", "These masses can depend strongly on the U, and with the same U two codes differed by a quarter in one of our tests. Real carriers in such a crystal may hop as small polarons, which are left out.", "The remaining notes are on the crystal's structure and ground state.", "r²SCAN+U can choose the wrong magnetic order, or give one to a crystal that really has none."], "caution": "Some of these results are doubtful; see the notes after them.", "structure": {"cell": {"a": 10.992, "b": 10.439, "c": 5.731, "beta": 118.89}, "sites": [["Ag", "4a", 0, 0.088, 0], ["Ba", "4a", 0.1843, 0.3223, 0.6412], ["Fe", "4a", 0.3755, 0.1122, 0.2652], ["F", "4a", 0.0559, 0.4578, 0.9044], ["F", "4a", 0.0804, 0.0882, 0.4799], ["F", "4a", 0.188, 0.188, 0.0879], ["F", "4a", 0.316, 0.0087, 0.9438], ["F", "4a", 0.3187, 0.4859, 0.4728], ["F", "4a", 0.4248, 0.2284, 0.5658], ["F", "4a", 0.4237, 0.2432, 0.0918]], "relaxed_in": "r²SCAN+U (U = 2.5 eV on Fe)", "starting_structure": "a calculated one from the Open Quantum Materials Database"}, "values": {"electron_mass_mₑ": 43, "electron_masses_by_direction_mₑ": {"at 2° from the normal to the bc plane": 26, "along b": 34, "at 2° from c": "over 50"}, "electron_density_of_states_mass_mₑ": 19, "effective_density_of_conduction_states_at_300_K_per_cm3": 2e+21, "distance_to_the_next_conduction_band_of_its_spin_eV": 0.0, "hole_mass_mₑ": "over 50", "hole_masses_by_direction_mₑ": {"normal to the bc plane": 31, "along c": "over 50", "along b": "over 50"}, "hole_density_of_states_mass_mₑ": 22, "effective_density_of_valence_states_at_300_K_per_cm3": 2.6e+21, "distance_to_the_next_valence_band_of_its_spin_eV": 0.0}, "ground_state": {"method": "r²SCAN+U", "program": "dft", "energy_above_hull_meV_per_atom": 24, "magnetic_order": "antiferromagnetic"}, "notes_on_the_results": {"notes": ["Electrons: 25.5 mₑ at 2° from the normal to the bc plane, 34.1 along b and 1700 at 2° from c, with a harmonic mean of 43.4. Their density-of-states mass, with all bands and valleys, is 18.7 mₑ. At the edge's own wavevector, the next band of its spin lies 0.08 eV higher. Among the states within 0.1 eV of the edge, that vertical distance falls to zero.", "Holes: 31.0 mₑ normal to the bc plane, 120 along c and 300 along b, with a harmonic mean of 68. Their density-of-states mass, with all bands and valleys, is 22.1 mₑ. At the edge's own wavevector, the next band of its spin lies 0.02 eV lower. Among the states within 0.1 eV of the edge, that vertical distance falls to zero.", "The gap of these bands, 1.38 eV, is well under HSE06's, 3.13, but HSE06 can overstate the gaps of such compounds, so either may be the nearer.", "The magnetic cell is twice as large as the crystal's primitive cell. That folds the bands, so the next band can be the same one, brought from another wavevector.", "The interpolation failed our checks on a uniform k-mesh of 84 points, so these masses are from one of 240, with any finer points near the band edges.", "The remaining notes are on the crystal's structure and ground state.", "The crystal's relaxation moved far from the starting structure.", "The crystal has moments on Ag, which has no U, and in our tests on such compounds the gap in r²SCAN+U was typically a third of HSE06's."], "on_the_method": {"known_error": "We have no test on magnets or on bands as narrow as its electrons' and holes', whose masses depend strongly on the functional and the U, and whose real carriers often hop as small polarons."}}, "run_times": {"this_property": ["r²SCAN+U single point with band energies, 15 runs (40 atoms, 72 k-points, spin-polarised): from 64 s (bands at 1 k-point) to 8.7 min (bands at 160 k-points) on 16 vCPUs, summing to 63 min.", "BoltzTraP2, band interpolation and Boltzmann transport, 2 runs (40 atoms, 16 bands): 3 s (59 irreducible k-points) and 5 s (282 irreducible k-points) on 4 vCPUs (AMD EPYC).", "Together these used 17 vCPU-hours."]}}